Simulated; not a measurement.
{"material": "amorphous SiO₂/largely crystalline HfO₂ with an oxide layer of 75% Li and 25% Eu", "family": "dipole layers between amorphous silica and largely crystalline hafnia", "design": {"dopant": "Li", "codopant": "Eu", "share": 25}, "added_cations_1e14_per_cm2": {"Eu": 1.81, "Li": 5.44}, "method": "Learned potentials made this structure. NEP89 quenched the two films, and PET-MAD relaxed them, and then, with every mass set to 25 u, melted the middle of the stack at 5000 K, held it at 3200 K for 4.5 ps, cooled it to 1400 K in 9 ps and then to 100 K, and relaxed it. r²SCAN in VASP at 420 eV (PAW, Γ point, dipole correction) then relaxed it for up to 12 steps, towards 0.12 eV/Å. Atoms tagged 0 stayed where the potentials put them, and those tagged 2 moved as one body. A threshold shift is the vacuum step of a blank, which is the same stack with a layer of HfO₂, less this stack's. The learned potential is poor for open 4f shells, so it melted Y in place of Eu, and only the DFT relaxation tells the two apart. There Eu is trivalent, with its 4f electrons held in the core, so their levels are left out of the gap. Our DFT code has no PAW file of Eu, Gd or Yb with 4f in the core, so VASP calculated these cells. The undoped ones are our DFT code's.", "check_against_measurements": "This method missed its check: for six elements, differences between mean shifts were 0.32 V off, where 0.25 was allowed and predicting no change gives 0.44. That supports a large change's direction, and not its size. The other quantities are unchecked. No measured shift was compared for Eu. No measured shift was compared for Li.", "limits": "There is no silicon channel, gate metal or fixed charge, and the layer was put at the interface by hand. The potentials have no explicit long-range electrostatics. PET-MAD's energies favour large dipoles more than r²SCAN's do, so it probably exaggerates differences between layers. The slab's free faces can set its gap. The melt's height is fixed by an assumed volume for each oxide, which the added thickness mostly repeats.", "note": "This is one small glass. Its step scatters from glass to glass by 0.6 to 1.2 V, depending on the layer, so only the mean of many is a prediction. A state's shares are of its weight inside VASP's PAW spheres, and another division would give other shares.", "zero_of_the_shifts": "The blank only adds HfO₂ to HfO₂, which should shift nothing, yet its vacuum step lies 0.26 ± 0.05 V from that of the stack with no layer, for an unknown cause. So the zero of these shifts is unsure by about that much, and those from the blank were mostly more negative than the measured ones.", "threshold_shift_of_all_cells_V": {"mean": -0.708, "standard_error": 0.075, "cells": 128, "mean_from_the_stack_with_no_layer": -0.443}, "r2SCAN": {"vacuum_step_hafnia_less_silica_eV": -1.742, "slab_gap_eV": 3.407, "highest_filled_state_shares": {"Si": 0.01, "O": 0.94, "Hf": 0.0, "Li": 0.04, "Eu": 0.01}, "lowest_empty_state_shares": {"Si": 0.0, "O": 0.16, "Hf": 0.84, "Li": 0.0, "Eu": 0.0}, "threshold_shift_V": 0.323, "largest_force_left_eV_per_angstrom": 0.108, "dopants": {"Eu": {"effective_coordination_number": 4.87, "oxygen_bond_angstrom": 2.295, "share_of_its_oxygens_on_Si": 0.7, "share_of_its_oxygens_on_Hf": 0.4}, "Li": {"effective_coordination_number": 2.97, "oxygen_bond_angstrom": 1.912, "share_of_its_oxygens_on_Si": 0.83, "share_of_its_oxygens_on_Hf": 0.56}}, "Si_O_Si_bridges": 40, "oxygens_on_one_Si": 16, "O_O_bonds": 0}, "structure_from_the_learned_potentials": {"cell_angstrom": [10.5, 10.5, 28.0], "elements": "Si O O Si Si Si Si O O Si Si O Si O O O O O O Si O O Si O O O O Si O Si O Si O O O O O O Si O O O Si O Si O Si Si O Si O Si Si O O Si O O O O O O O Si O Si O O O O O O O O O Hf Hf Hf O O O Hf O Hf O Hf O Hf Hf Hf O O O Hf O O Hf Hf O O Hf Hf O O O Hf O O Hf O O Hf O O O O O Hf Hf O O Hf O O Hf O O Hf Hf O O O O O O O O O O O Hf O O O Li O Li O O Li O O Li O Li Eu Li Eu", "tags": "00011000001101010111011001100101111101110100111110001101111001001010101012121222221222212211211211212121112211121121212211221222211121121121112211111111111111", "positions_angstrom": [[0.76, 0.581, 5.968], [4.452, 4.374, 8.134], [8.65, 3.185, 6.857], [4.802, 10.392, 15.32], [8.92, 3.94, 10.488], [4.683, 7.5, 6.667], [5.706, 1.906, 6.06], [0.191, 9.733, 6.675], [2.17, 0.05, 5.315], [8.631, 1.666, 6.268], [7.07, 6.247, 10.741], [1.61, 8.213, 9.366], [9.533, 9.768, 7.817], [1.877, 6.339, 15.938], [4.379, 6.017, 6.054], [9.862, 6.582, 13.509], [1.183, 1.844, 6.893], [1.454, 10.288, 11.147], [9.65, 4.499, 11.841], [8.428, 1.444, 11.755], [5.341, 3.475, 5.796], [5.694, 10.238, 9.544], [4.706, 7.635, 11.988], [3.704, 10.429, 7.57], [3.813, 7.754, 8.023], [7.53, 0.11, 11.428], [8.19, 7.023, 11.565], [9.352, 4.511, 7.461], [2.787, 3.875, 6.157], [9.514, 4.923, 13.446], [4.206, 8.718, 5.677], [4.349, 2.991, 15.215], [10.172, 9.904, 9.303], [4.081, 7.243, 13.349], [5.282, 3.925, 14.255], [7.608, 2.441, 12.681], [7.197, 1.58, 5.518], [7.388, 4.624, 10.653], [3.34, 4.28, 9.34], [5.696, 6.34, 11.543], [8.646, 0.603, 7.51], [9.848, 0.917, 12.284], [1.56, 3.396, 7.104], [2.054, 3.38, 8.65], [2.998, 7.365, 9.368], [8.132, 4.77, 14.233], [9.343, 7.712, 12.425], [0.972, 0.895, 12.293], [2.678, 5.782, 9.432], [7.62, 7.162, 7.816], [9.89, 1.242, 5.275], [4.726, 0.668, 8.6], [5.906, 10.475, 11.145], [2.307, 3.739, 17.589], [8.622, 8.436, 7.813], [0.694, 9.136, 10.309], [7.041, 6.847, 9.273], [3.687, 1.413, 9.522], [3.986, 3.848, 10.744], [9.582, 4.357, 9.057], [0.354, 4.46, 6.826], [10.462, 8.205, 11.41], [4.675, 0.869, 5.341], [4.265, 4.461, 6.51], [4.961, 3.29, 16.724], [3.661, 10.243, 5.945], [3.76, 7.849, 10.692], [8.454, 5.859, 7.232], [8.778, 8.809, 13.468], [5.608, 1.663, 7.677], [8.767, 2.342, 10.401], [6.298, 7.531, 6.929], [10.214, 1.632, 19.123], [6.563, 1.566, 22.723], [4.71, 8.665, 19.038], [5.125, 1.565, 21.197], [6.289, 8.464, 16.812], [10.381, 5.061, 21.193], [6.238, 10.314, 20.91], [9.008, 5.06, 22.661], [3.712, 6.821, 20.718], [10.375, 1.565, 21.194], [4.664, 1.432, 14.828], [5.123, 8.567, 21.203], [3.71, 10.318, 20.715], [7.711, 10.314, 22.295], [8.97, 3.305, 20.71], [9.093, 8.102, 15.352], [7.713, 6.813, 22.295], [7.714, 3.31, 22.293], [0.308, 4.257, 14.164], [8.337, 9.434, 16.661], [3.752, 8.57, 22.675], [1.333, 4.506, 15.895], [4.83, 5.004, 19.063], [8.963, 6.815, 20.711], [3.642, 10.446, 18.533], [9.169, 10.444, 18.273], [1.311, 8.566, 22.722], [9.982, 5.039, 19.144], [2.461, 6.815, 22.3], [8.92, 3.376, 18.484], [6.246, 3.314, 20.902], [10.332, 3.393, 16.995], [9.726, 6.74, 16.848], [3.941, 3.221, 18.606], [0.997, 3.313, 20.902], [6.569, 5.061, 22.723], [1.197, 1.98, 17.777], [1.727, 2.212, 11.831], [2.334, 9.14, 17.639], [2.462, 3.313, 22.296], [10.104, 8.457, 18.87], [3.48, 9.506, 15.051], [0.99, 6.815, 20.909], [6.113, 9.568, 14.91], [0.988, 10.316, 20.909], [8.715, 6.606, 18.597], [2.458, 10.316, 22.299], [9.004, 8.565, 22.666], [7.21, 7.85, 18.452], [1.691, 10.24, 15.571], [3.754, 1.566, 22.671], [3.719, 3.312, 20.714], [1.059, 7.604, 17.421], [6.238, 6.816, 20.912], [1.317, 5.062, 22.722], [10.375, 8.566, 21.195], [5.13, 5.062, 21.198], [2.711, 1.068, 16.753], [5.119, 10.322, 16.988], [4.948, 6.931, 16.754], [8.96, 10.316, 20.708], [2.177, 6.453, 18.516], [2.514, 1.595, 19.192], [6.564, 8.564, 22.725], [7.956, 1.557, 18.043], [5.03, 1.554, 19.021], [1.311, 1.568, 22.724], [7.719, 4.851, 17.779], [4.045, 6.8, 18.583], [0.14, 0.399, 16.958], [3.757, 5.064, 22.667], [9.004, 1.56, 22.668], [3.519, 1.947, 11.185], [5.614, 9.052, 11.96], [1.898, 1.612, 9.563], [7.318, 7.173, 15.603], [0.546, 8.604, 15.594], [3.393, 7.402, 14.955], [5.211, 1.281, 11.783], [2.798, 3.452, 14.949], [6.193, 1.433, 17.559], [1.314, 0.48, 13.824], [1.782, 3.551, 13.064], [5.782, 3.409, 12.129], [7.004, 9.462, 13.295], [6.614, 5.115, 15.736]]}, "structure_after_r2SCAN": {"cell_angstrom": [10.5, 10.5, 28.0], "elements": "Si O O Si Si Si Si O O Si Si O Si O O O O O O Si O O Si O O O O Si O Si O Si O O O O O O Si O O O Si O Si O Si Si O Si O Si Si O O Si O O O O O O O Si O Si O O O O O O O O O Hf Hf Hf O O O Hf O Hf O Hf O Hf Hf Hf O O O Hf O O Hf Hf O O Hf Hf O O O Hf O O Hf O O Hf O O O O O Hf Hf O O Hf O O Hf O O Hf Hf O O O O O O O O O O O Hf O O O Li O Li O O Li O O Li O Li Eu Li Eu", "tags": "00011000001101010111011001100101111101110100111110001101111001001010101012121222221222212211211211212121112211121121212211221222211121121121112211111111111111", "positions_angstrom": [[0.76, 0.581, 5.968], [4.452, 4.374, 8.134], [8.65, 3.185, 6.857], [5.048, 10.335, 15.18], [8.991, 3.884, 10.48], [4.683, 7.5, 6.667], [5.706, 1.906, 6.06], [0.191, 9.733, 6.675], [2.17, 0.05, 5.315], [8.631, 1.666, 6.268], [7.126, 6.204, 10.735], [1.637, 8.215, 9.272], [9.533, 9.768, 7.817], [2.111, 6.258, 15.837], [4.379, 6.017, 6.054], [10.031, 6.532, 13.43], [1.183, 1.844, 6.893], [1.511, 10.201, 11.132], [9.78, 4.44, 11.789], [8.502, 1.362, 11.715], [5.341, 3.475, 5.796], [5.708, 10.208, 9.5], [4.746, 7.57, 11.943], [3.704, 10.429, 7.57], [3.813, 7.754, 8.023], [7.594, 0.032, 11.374], [8.211, 6.968, 11.615], [9.352, 4.511, 7.461], [2.787, 3.875, 6.157], [9.713, 4.87, 13.385], [4.206, 8.718, 5.677], [4.55, 2.914, 15.119], [10.188, 9.915, 9.294], [4.17, 7.153, 13.316], [5.442, 3.906, 14.186], [7.69, 2.354, 12.646], [7.197, 1.58, 5.518], [7.469, 4.585, 10.657], [3.33, 4.272, 9.335], [5.717, 6.27, 11.472], [8.646, 0.603, 7.51], [9.915, 0.824, 12.253], [1.56, 3.396, 7.104], [2.054, 3.38, 8.65], [3.003, 7.347, 9.35], [8.347, 4.685, 14.179], [9.456, 7.645, 12.359], [1.036, 0.84, 12.236], [2.665, 5.771, 9.412], [7.62, 7.162, 7.816], [9.89, 1.242, 5.275], [4.726, 0.668, 8.6], [5.961, 10.4, 11.097], [2.563, 3.67, 17.47], [8.622, 8.436, 7.813], [0.731, 9.107, 10.241], [7.094, 6.831, 9.284], [3.691, 1.415, 9.519], [3.946, 3.829, 10.751], [9.582, 4.357, 9.057], [0.354, 4.46, 6.826], [10.509, 8.089, 11.266], [4.675, 0.869, 5.341], [4.265, 4.461, 6.51], [5.186, 3.177, 16.622], [3.661, 10.243, 5.945], [3.748, 7.806, 10.693], [8.454, 5.859, 7.232], [8.978, 8.779, 13.404], [5.608, 1.663, 7.677], [8.841, 2.284, 10.375], [6.298, 7.531, 6.929], [10.494, 1.577, 18.981], [6.846, 1.495, 22.562], [4.994, 8.61, 18.889], [5.408, 1.494, 21.037], [6.548, 8.423, 16.687], [10.664, 4.989, 21.032], [6.521, 10.243, 20.75], [9.291, 4.988, 22.501], [3.995, 6.749, 20.557], [10.658, 1.493, 21.034], [4.912, 1.379, 14.695], [5.406, 8.495, 21.042], [3.993, 10.247, 20.554], [7.994, 10.242, 22.134], [9.253, 3.234, 20.549], [9.346, 8.059, 15.253], [7.996, 6.741, 22.135], [7.997, 3.238, 22.132], [0.539, 4.235, 14.067], [8.579, 9.382, 16.569], [4.035, 8.499, 22.514], [1.574, 4.432, 15.783], [5.086, 4.936, 18.909], [9.246, 6.744, 20.55], [3.911, 10.374, 18.386], [9.446, 10.4, 18.128], [1.594, 8.494, 22.562], [10.271, 4.963, 18.997], [2.744, 6.744, 22.139], [9.2, 3.303, 18.344], [6.53, 3.242, 20.741], [10.596, 3.304, 16.854], [9.986, 6.688, 16.717], [4.192, 3.147, 18.476], [1.28, 3.241, 20.742], [6.852, 4.99, 22.562], [1.474, 1.911, 17.641], [1.736, 2.169, 11.712], [2.605, 9.082, 17.493], [2.746, 3.241, 22.136], [10.38, 8.388, 18.737], [3.718, 9.465, 14.913], [1.273, 6.743, 20.748], [6.366, 9.518, 14.784], [1.271, 10.244, 20.748], [8.989, 6.519, 18.459], [2.742, 10.245, 22.138], [9.287, 8.493, 22.505], [7.456, 7.709, 18.287], [1.94, 10.174, 15.446], [4.037, 1.494, 22.511], [4.002, 3.24, 20.553], [1.321, 7.551, 17.288], [6.522, 6.744, 20.751], [1.6, 4.991, 22.562], [10.658, 8.494, 21.034], [5.413, 4.991, 21.038], [2.97, 1.011, 16.611], [5.364, 10.264, 16.849], [5.181, 6.904, 16.61], [9.243, 10.244, 20.548], [2.46, 6.419, 18.376], [2.783, 1.516, 19.05], [6.847, 8.493, 22.565], [8.23, 1.5, 17.92], [5.295, 1.486, 18.881], [1.594, 1.497, 22.563], [7.999, 4.778, 17.688], [4.32, 6.741, 18.45], [0.412, 0.328, 16.841], [4.04, 4.992, 22.507], [9.287, 1.488, 22.507], [3.568, 1.888, 11.197], [5.681, 8.968, 11.891], [1.895, 1.666, 9.618], [7.564, 7.163, 15.466], [0.797, 8.546, 15.48], [3.637, 7.319, 14.97], [5.275, 1.214, 11.727], [2.996, 3.346, 14.834], [6.447, 1.429, 17.379], [1.472, 0.466, 13.752], [1.964, 3.54, 12.916], [5.853, 3.386, 12.044], [7.184, 9.346, 13.144], [6.799, 5.089, 15.672]]}, "run_times": ["melt and quench of 2 cells with the learned potential PET-MAD, 64 runs (158 atoms): 2,385 to 8,023 s each on 4 vCPUs (AMD EPYC, Intel Xeon).", "r²SCAN relaxation in VASP, 128 runs (158 atoms): 841 to 3,343 s each on 16 vCPUs (AMD EPYC, Intel Xeon).", "HSE06 single point in VASP, 4 runs (158 atoms): 1,158 to 1,667 s each on 16 vCPUs (AMD EPYC, Intel Xeon)."]}